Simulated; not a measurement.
{"formula": "Hf6P2S", "space_group": "C2/m", "property": "electric field gradients and quadrupole couplings", "method": {"name": "r²SCAN", "program": "dft", "known_error": "In our tests on 74 crystals, 83 quadrupole couplings of various elements lay typically 10% from the measured ones, and within 25% four times in five, though small ones can be far off."}, "notes": ["The gradients are for atoms at rest. Vzz is the tensor's principal value of largest size. A coupling is the size of eQVzz/h, for the isotope's tabulated quadrupole moment Q (Stone, IAEA, INDC(NDS)-0833, 2021). A site's number counts its element's sites in the structure's order.", "Spin–orbit coupling is left out, which can move the gradients at and beside Hf. In our tests it moved some heavy elements' by next to nothing, and Bi's in Bi₂Se₃ by over half."], "caution": "Some of these results are doubtful; see the notes after them.", "structure": {"cell": {"a": 11.465, "b": 3.488, "c": 8.332, "beta": 91.24}, "sites": [["Hf", "4i", 0.0626, 0, 0.7176], ["Hf", "4i", 0.349, 0, 0.9397], ["Hf", "4i", 0.3539, 0, 0.5649], ["P", "4i", 0.2632, 0, 0.2534], ["S", "2a", 0, 0, 0]], "relaxed_in": "r²SCAN", "starting_structure": "a calculated one from the Alexandria database"}, "values": {"sites": {"Hf1": {"Vzz_1e21_V_per_m2": 9.7, "asymmetry": 0.43, "isotope": "177Hf", "quadrupole_coupling_size_MHz": 790, "highest_NQR_line_MHz": 166}, "Hf2": {"Vzz_1e21_V_per_m2": -7.65, "asymmetry": 0.28, "isotope": "177Hf", "quadrupole_coupling_size_MHz": 623, "highest_NQR_line_MHz": 132}, "Hf3": {"Vzz_1e21_V_per_m2": 5.05, "asymmetry": 0.46, "isotope": "177Hf", "quadrupole_coupling_size_MHz": 411, "highest_NQR_line_MHz": 86.2}, "P": {"Vzz_1e21_V_per_m2": -2.22, "asymmetry": 0.42}, "S": {"Vzz_1e21_V_per_m2": -1.84, "asymmetry": 0.53, "Vzz_axis": "at 37° to its shortest bond (to Hf)", "isotope": "33S", "quadrupole_coupling_size_MHz": 3.09, "highest_NQR_line_MHz": 1.62}}}, "ground_state": {"method": "r²SCAN", "program": "dft", "energy_above_hull_meV_per_atom": 72, "magnetic_order": "none"}, "notes_on_the_results": {"notes": ["By Löwdin's projections, S's p orbital along the axis of Vzz holds 1.50 electrons, and the two across it 1.48 each on average. These counts move charge from anions to cations, so they compare only between sites with like neighbours, and to about 0.03 electron. In our tests an imbalance of under 0.2 electron followed the gradient poorly.", "At Hf1, Hf2, Hf3 and P, a coarser mesh of k-points may change the gradient by up to a quarter, or by 0.04 × 10²¹ V/m² where it is small."]}, "run_times": {"this_property": ["r²SCAN single point with electric field gradients, 2 runs (9 atoms): 50 s (2,430 k-points) and 50 s (1,152 k-points) on 16 vCPUs.", "r²SCAN single point (9 atoms, 576 k-points): 25 s on 16 vCPUs (Intel Xeon).", "Together these used 33 vCPU-minutes."]}}